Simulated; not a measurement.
{"formula": "C15H14O6", "space_group": "P2_1", "property": "effective masses", "method": {"name": "r²SCAN+rVV10 without spin–orbit coupling or phonons, as the bare bands' conductivity masses, averaged over each edge's carriers at 300 K", "program": "The DFT code and BoltzTraP2 26.3.1"}, "notes": ["A carrier's mass is the harmonic mean over directions.", "The distance to the next band is the least at one k-point, among the states within 0.1 eV of the edge.", "A density-of-states mass gives the effective density of states at 300 K, and can lie under the conductivity mass where a band isn't parabolic.", "Values are capped at 50 mₑ. A heavier mass is only rough, and the interpolation's noise can make it far too light.", "Coordinates of k are in the reciprocal axes of the conventional cell.", "The remaining notes are on the crystal's structure and ground state.", "In a crystal of molecules, the gap in r²SCAN+rVV10 was typically 35 to 45% narrower than by G₀W₀ in our tests."], "caution": "The crystal's structure or ground state is in some doubt; see the notes after the results.", "structure": {"cell": {"a": 8.181, "b": 7.469, "c": 10.198, "beta": 96.73}, "sites": [["C", "2a", 0.005, -0.0129, 0.2234], ["C", "2a", 0.0471, 0.4427, 0.4422], ["C", "2a", 0.0574, 0.9019, 0.3574], ["C", "2a", 0.13, 0.983, 0.5824], ["C", "2a", 0.1331, 0.979, 0.1273], ["C", "2a", 0.1828, 0.8026, 0.0791], ["C", "2a", 0.1963, 0.9916, 0.4515], ["C", "2a", 0.2071, 1, 0.704], ["C", "2a", 0.2409, 0.1414, 0.1234], ["C", "2a", 0.3482, 0.771, 0.0334], ["C", "2a", 0.3725, 0.913, 0.4527], ["C", "2a", 0.3884, 0.7822, 0.345], ["C", "2a", 0.4835, 0.8516, 0.26], ["C", "2a", 0.5011, 0.7917, 0.1257], ["C", "2a", 0.4522, 0.5242, 0.6874], ["H", "2a", -0.0317, 0.1261, 0.2373], ["H", "2a", 0.1046, 0.4153, 0.82], ["H", "2a", 0.0842, 0.7603, 0.3439], ["H", "2a", 0.126, 0.6824, 0.1145], ["H", "2a", 0.1391, 0.9871, 0.7888], ["H", "2a", 0.1665, 0.25, 0.0757], ["H", "2a", 0.2053, 0.1325, 0.4232], ["H", "2a", 0.285, 0.1891, 0.2223], ["H", "2a", 0.3386, 0.0223, 0.7225], ["H", "2a", 0.3459, 0.1157, 0.0694], ["H", "2a", 0.325, 0.6549, 0.337], ["H", "2a", 0.356, 0.7887, 0.9285], ["H", "2a", 0.4143, 0.8588, 0.5503], ["H", "2a", 0.3868, 0.3279, 0.9155], ["O", "2a", 0.0873, 0.4055, 0.5711], ["O", "2a", 0.0714, 0.9142, 0.9968], ["O", "2a", 0.149, 0.4388, 0.3648], ["O", "2a", 0.3608, 0.6292, 0.7317], ["O", "2a", 0.4359, 0.6182, 0.0901], ["O", "2a", 0.4837, 0.0557, 0.4278]], "relaxed_in": "r²SCAN+rVV10", "starting_structure": "a measured one from the Crystallography Open Database"}, "values": {"electron_mass_mₑ": 9.3, "electron_masses_by_direction_mₑ": {"along a": 5.5, "along b": 7.9, "normal to the ab plane": "over 50"}, "electron_density_of_states_mass_mₑ": 7.0, "effective_density_of_conduction_states_at_300_K_per_cm3": 4.7e+20, "conduction_bottom_at": "zone-boundary point k = (0, 0, 0.5)", "distance_to_the_next_conduction_band_eV": 0.0, "hole_mass_mₑ": 14, "hole_masses_by_direction_mₑ": {"at 2° from c": 8.6, "along b": 16, "at 2° from the normal to the bc plane": 26}, "hole_density_of_states_mass_mₑ": 11, "effective_density_of_valence_states_at_300_K_per_cm3": 9.3e+20, "valence_top_at": "near k = (0.47, 0.27, −0.53)", "distance_to_the_next_valence_band_eV": 0.0}, "ground_state": {"method": "r²SCAN+rVV10", "program": "dft", "energy_above_hull_meV_per_atom": 313, "magnetic_order": "none"}, "notes_on_the_results": {"notes": ["Electrons, whose edge lies at the zone-boundary point k = (0, 0, 0.5): 5.55 mₑ along a, 7.89 along b and 60 normal to the ab plane, with a harmonic mean of 9.27. Their density-of-states mass, with all bands and valleys, is 7.01 mₑ. At the edge's own wavevector, the next band lies 0.27 eV higher. Among the states within 0.1 eV of the edge, that vertical distance falls to zero.", "The remaining notes are on the crystal's structure and ground state.", "The crystal's relaxation moved far from the starting structure.", "Its volume ends 7% smaller and its cell's a ends 8% shorter than in the measured structure from which it began. The calculation leaves out thermal and zero-point expansion."], "on_the_method": {"known_error": "We have no test on crystals of molecules or on bands as narrow as its electrons' and holes', whose masses depend strongly on the functional, and whose real carriers often hop as small polarons."}}, "run_times": {"this_property": ["r²SCAN+rVV10 single point with band energies, 6 runs (70 atoms, 18 k-points): from 10 s (bands at 1 k-point) to 1.7 min (bands at 320 k-points) on 16 vCPUs (AMD EPYC), summing to 6.5 min.", "BoltzTraP2, band interpolation and Boltzmann transport (70 atoms, 10 bands, 314 irreducible k-points): 5 s on 4 vCPUs (AMD EPYC).", "Together these used 1.7 vCPU-hours."]}}